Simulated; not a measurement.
{"formula": "ZrAgSn", "space_group": "Pnma", "property": "electric field gradients and quadrupole couplings", "method": {"name": "r²SCAN", "program": "dft", "known_error": "In our tests on 74 crystals, 83 quadrupole couplings of various elements lay typically 10% from the measured ones, and within 25% four times in five, though small ones can be far off."}, "notes": ["The gradients are for atoms at rest. Vzz is the tensor's principal value of largest size. A coupling is the size of eQVzz/h, for the isotope's tabulated quadrupole moment Q (Stone, IAEA, INDC(NDS)-0833, 2021).", "Spin–orbit coupling is left out, which can move the gradients at and beside Sn. In our tests it moved some heavy elements' by next to nothing, and Bi's in Bi₂Se₃ by over half."], "caution": "Some of these results are doubtful; see the notes after them.", "structure": {"cell": {"a": 6.648, "b": 4.605, "c": 8.139}, "sites": [["Zr", "4c", 0.0082, 0.25, 0.2257], ["Ag", "4c", 0.1903, 0.25, 0.5801], ["Sn", "4c", 0.2525, 0.25, 0.9105]], "relaxed_in": "r²SCAN", "starting_structure": "a calculated one from the Open Quantum Materials Database"}, "values": {"sites": {"Zr": {"Vzz_1e21_V_per_m2": -9.44, "asymmetry": 0.04, "Vzz_axis": "along a (towards a neighbouring Zr)", "isotope": "91Zr", "quadrupole_coupling_size_MHz": 40.2, "highest_NQR_line_MHz": 12.0}, "Ag": {"Vzz_1e21_V_per_m2": 2.21, "asymmetry": 0.75}, "Sn": {"Vzz_1e21_V_per_m2": 7.67, "asymmetry": 0.21}}}, "ground_state": {"method": "r²SCAN", "program": "dft", "energy_above_hull_meV_per_atom": 90, "magnetic_order": "none"}, "notes_on_the_results": {"notes": ["At Ag and Sn, a coarser mesh of k-points may change the gradient by up to a quarter, or by 0.04 × 10²¹ V/m² where it is small."]}, "run_times": {"this_property": ["r²SCAN single point with electric field gradients, 2 runs (12 atoms): 11 s (360 k-points) and 21 s (756 k-points) on 16 vCPUs (Intel Xeon)."]}}